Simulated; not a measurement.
{"film": "amorphous In–Zn oxide (In:Zn = 1:2)", "defect": "one H in an oxygen vacancy", "series": "Single H atoms in oxygen vacancies in amorphous In–Zn oxide (In:Zn = 1:2), from site to site", "method": "Plane-wave PAW DFT in our DFT code, at the one k-point (¼, ¼, ¼) and at the film's own fixed lattice. r²SCAN found the structures, with the middle of a smooth cutoff at 330 eV in the searches and then at 540 eV. HSE06, DD-PBE0 and HISS are single points at those structures, at 510 eV. DD-PBE0 has 1/ε∞ = 0.249 of exact exchange, by the film's calculated ε∞, and HISS is a double range-separated hybrid. An even number of electrons was relaxed without spin, and then tested for a lower magnetic state in r²SCAN, but in the hybrids only at saddles with a narrow gap. \"HSE06, relaxed\" is no single point, but has each structure converged again in HSE06. At each charge DFT relaxed starting structures about the site, and for a full shell that stayed there a learned potential proposed more. The lowest form at the site was taken, which needn't be the lowest in the cell. Where hops were searched, it then settled, step by step, into any lower minimum that it reaches with its electrons kept, either over less than 0.2 eV or, if that minimum is no hop away, by a way no higher than its lowest hop. Values are for the settled form unless they say otherwise. Only forms with the H on metal were searched, and a hydroxyl beside trapped electrons may lie lower. Further electrons count as the defect's if a metal within 4.2 Å of the H has a good share of them, so their trap may be a new bond beside it. Some starts at −1 moved metals or an O by 1 to 3 Å to make room for one, and how fast such a form arises is unknown. The learned potential followed up only the first round of those starts, and only where that gave a new or lower form. A formation energy has the Fermi level at the conduction edge, counts O from ½O₂ and H from ½H₂ at rest, and has Kumagai and Oba's correction for a charge's images. A level (q/q′) is the Fermi level at which those charges tie. Levels are counted from the same method's conduction edge in the perfect cell, with its atoms at rest, so a negative one is in the gap and a positive one in the band. That edge is at Γ, from a 2×2×2 mesh. Electrons that spread over more than a quarter of the atoms are the band's, and give no value. Atoms' shares and charges, lengths and harmonic wavenumbers are r²SCAN's. A free energy adds the ideal gas and three modes for each atom that comes or goes, and no other change in the film's vibrations or edges. To see whether the glass itself had relaxed, each full shell's form was undone, with any missing O put back in the best of up to 25 holes. A form one hop away wasn't, and may include such a gain. It's the end of one of the lowest few hops, and others may end lower. In, Ga and Zn count as bonded to O within 2.65, 2.35 and 2.5 Å, and to H within 2.45, 2.2 and 2.25. A bond to O is broken or made if it passes that by 0.15 Å on both sides. Coordinates are in Å from the O, the vacant site, the H or the middle of two H.", "film's_making": "The film is modelled by 7 cubic, periodic and stoichiometric cells of 156 atoms, with no surface and no hydrogen of their own. A learned potential cooled each from a melt, at 10 K/ps from 1,900 to 700 K, at no pressure. 1 more of this film's cells was dropped for beginning to crystallise. r²SCAN relaxed the cells to zero pressure, though a cube keeps a shear stress of about 1 GPa, and aged them: it put a vacancy (neutral, and +2) or a proton at each O, or a hydride beside each metal atom, relaxed, undid that and relaxed again, and kept any form that was over 0.04 eV lower with no O–O or metal–metal bond. A wider search can still find lower ones. A sputtered or ALD film isn't made so, and its structure may differ.", "known_errors": "At 34 sites r²SCAN's search was repeated with twice the effort and another seed. Of their 60 forms, 49 kept their energy within 0.05 eV. Seven came out lower, by up to 0.4 eV (about 30% of r²SCAN's gap), and four higher, by up to 0.75. Forms in five compositions were relaxed again in cells eight times as large, in r²SCAN at the lower cutoff and with no new search. Some bare vacancies then gave their electrons to the band, and fell by 0.4 to 1.5 eV (30% of r²SCAN's gap or more), so the small cell can hold forms that a film wouldn't. They were all three neutral ones whose filled level lay within 0.3 eV of the conduction edge, three of 13 from there to 0.7, and seven of nine at +1 within 0.6, but none of 13 deeper forms. With electrons kept at the defect, 39 levels moved by 0.05 eV (root mean square; 4% of that gap), and 81 formation energies by 0.06, but 20 others, in which more than five atoms move over 0.5 Å, by 0.18 (15%). At the same structures, 16 r²SCAN levels differed in VASP by 0.04 eV, and 40 formation energies by 0.07 (root mean squares; 3 and 5% of the gap). From each method's conduction edge, 29 levels lay on average 0.57 eV higher in r²SCAN than in the RPA with G₀W₀'s edge, and 0.40 higher in HSE06 (19 and 14% of G₀W₀'s gap). DD-PBE0's and HISS's differed from the RPA's by 2 and 5% of it (root mean squares), though their gaps are 17% wider. Those tests were made before starts that rearrange the film were added at −1. With about twice the starts, that form's energy then stayed within 0.05 eV at 11 of 16 sites, fell at two, by up to 0.7 eV (about half of r²SCAN's gap), and rose at three, by up to 0.5. In cells eight times as large, 20 forms with two electrons trapped beside one H were relaxed again too. Five of the nine whose filled level lay over r²SCAN's conduction edge or within 0.3 eV of it gave them to the band, but none of 11 deeper ones. With their electrons kept, their levels moved by 0.05 eV (root mean square; 3% of r²SCAN's gap). ", "lab_check": "We found no measured thermodynamic level or formation energy of this defect in an amorphous film, so those and their trends with composition are unchecked. In crystalline ZnO, r²SCAN makes H on an O site a shallow donor, as is observed. Five of hydrogen's harmonic wavenumbers in crystalline ZnO and In₂O₃ were 5.3% from measured ones in r²SCAN (root mean square, with the stretches' anharmonicity taken out), which just misses our bar of 5%. This defect's two were 8% low and 5% high. HSE06's gap of amorphous InGaZnO₄ is 21% under measured ones, and DD-PBE0's and HISS's are 8 to 9% over.", "cell": {"atoms": "In24 Zn48 O84", "side_Å": 12.44, "film's_density_g/cm³": 6.17}, "site": "cell 7, site 140 (InZn3), an O that was chosen at random, apart from its cell's others, but its defect then led to a lower form of the cell, in which it needn't be a typical one", "that_O_in_the_perfect_film": {"its_metals_(and_how_many_O_each_has)": "Zn at 1.95 Å (3 O), Zn at 1.96 Å (4 O), Zn at 2.05 Å (4 O), In at 2.24 Å (6 O)", "Bader_charge_e": -1.28, "electron's_potential_energy_over_the_mean_at_O_eV": -0.25, "atoms_within_3.5_Å_xyz": "O 0.00 0.00 0.00; Zn -1.78 -0.49 0.63; Zn -0.19 -0.12 -1.95; Zn 1.75 0.13 1.07; In -0.28 2.17 0.48; O 0.60 1.14 2.35; O -2.25 1.38 0.94; O 0.85 -1.74 -2.29; O 0.73 1.56 -2.47; O -0.71 -1.86 2.45; O 1.82 2.65 -0.05; Zn -0.29 -0.19 3.34; O 3.38 0.32 -0.04; Zn 2.95 -1.48 -1.08; O -1.83 -0.73 -2.88"}, "cell's_gap_eV": {"r²SCAN": 1.0, "HSE06": 2.11, "DD-PBE0": 2.79, "HISS": 3.02, "HSE06, relaxed": 2.15}, "calculated_static_permittivity_in_the_correction": 14.1, "charges": [{"charge": "+1", "starting_structures": "28", "hydrogen_is": "H on metal", "hydrogen": [{"nearest_O_Å": 2.607, "its_metals": "Zn at 1.67 Å (3 O), Zn at 1.70 Å (3 O)", "Bader_charge_e": -0.46}], "from_the_chosen_site_Å": 0.5, "film's_change": {"furthest_move": "O by 0.70 Å", "move_over_0.5_Å": "1 O and 1 Zn", "bonds_broken": "1 In–O and 1 Zn–O", "bonds_made": "2 Zn–O"}, "atoms_within_3.5_Å_xyz": "H 0.00 0.00 0.00; Zn 0.07 0.01 -1.67; Zn -1.37 -0.40 0.93; In 0.11 2.40 0.74; O -1.79 1.50 1.16; O 1.16 -1.56 -2.03; O 0.95 1.24 2.45; O -0.39 -1.56 2.43; O 1.10 1.64 -2.17; Zn 2.57 0.77 1.47; O -1.44 -0.62 -2.77; O -2.81 -1.62 0.92; O 2.25 2.51 0.30; In 0.89 -3.03 1.49", "H's_wavenumbers_cm⁻¹": [1560, 892, 590], "formation_energy_eV": {"r²SCAN": 2.58, "HSE06": 2.59, "DD-PBE0": 2.89, "HISS": 3.14, "HSE06, relaxed": 2.62}, "of_which_the_images'_correction_in_r²SCAN_eV": 0.08, "a_lower_form_one_hop_away": {"hop": "from H on metal to a hydroxyl", "barrier_in_r²SCAN_eV": 1.34, "formation_energy_eV": {"r²SCAN": 2.42, "HSE06": 2.37, "DD-PBE0": 2.68, "HISS": 2.98, "HSE06, relaxed": 2.39}}, "to_add_for_a_free_energy_eV": {"for its H, against 0.05 bar of H₂": {"100 °C": 0.3}, "note": "Those two gases can't be in equilibrium together. In H₂, water sets a far lower potential for O, which wasn't calculated."}}, {"charge": "0", "starting_structures": "6, of which 1 gave electrons to the conduction band", "hydrogen_is": "H on metal", "hydrogen": [{"nearest_O_Å": 2.624, "its_metals": "Zn at 1.63 Å (3 O), Zn at 1.75 Å (3 O)", "Bader_charge_e": -0.46}], "trapped_electrons": {"of_the_highest_filled_level": "Zn with 2 O has 22% (and gains 0.34 e), Zn with 3 O has 18% (and gains 0.28 e)", "closest_of_those_metals": "Zn–Zn at 2.64 Å, against 3.05 in the perfect film"}, "from_the_chosen_site_Å": 1.2, "film's_change": {"furthest_move": "O by 1.04 Å", "move_over_0.5_Å": "3 O, 3 Zn and 2 In", "bonds_broken": "2 In–O and 2 Zn–O", "bonds_made": "2 In–O and 3 Zn–O"}, "trapped_electrons'_Kohn–Sham_level_eV": {"r²SCAN": 0.01, "HSE06": -0.56, "DD-PBE0": -1.21, "HISS": -1.15, "HSE06, relaxed": -0.53}, "formation_energy_eV": {"r²SCAN": 3.73, "HSE06": 3.56, "DD-PBE0": 3.57, "HISS": 3.8, "HSE06, relaxed": 3.56}}, {"charge": "−1", "starting_structures": "74, of which 48 gave electrons to the conduction band, 4 went to another place or bonding and 3 trapped their charge elsewhere in the film", "hydrogen_is": "H on metal", "hydrogen": [{"nearest_O_Å": 2.629, "its_metals": "Zn at 1.60 Å (3 O), Zn at 1.71 Å (3 O)", "Bader_charge_e": -0.47}], "trapped_electrons": {"of_the_highest_filled_level": "Zn with 2 O has 21% (and gains 0.58 e), Zn with 3 O has 17% (and gains 0.45 e)", "closest_of_those_metals": "Zn–Zn at 2.40 Å, against 3.05 in the perfect film"}, "from_the_chosen_site_Å": 1.4, "film's_change": {"furthest_move": "O by 1.07 Å", "move_over_0.5_Å": "3 O, 2 Zn and 1 In", "bonds_broken": "1 In–O and 2 Zn–O", "bonds_made": "2 In–O and 2 Zn–O"}, "atoms_within_3.5_Å_xyz": "H 0.00 0.00 0.00; Zn 0.71 0.54 1.33; Zn 0.71 -1.32 -0.83; Zn -1.94 0.17 -1.60; In 1.27 1.74 -1.39; O -0.77 -1.39 -2.09; O 2.24 1.51 0.50; O -0.78 1.33 2.36; O 1.75 -0.25 -2.21; O 0.91 -2.62 0.57; O -0.72 1.64 -2.28; O 0.09 3.05 -0.16; In -1.77 2.41 0.64; O 1.64 -0.52 2.63; Zn -3.40 -0.13 0.28", "H's_wavenumbers_cm⁻¹": [1732, 1042, 545], "trapped_electrons'_Kohn–Sham_level_eV": {"r²SCAN": 0.24, "HSE06": -0.24, "DD-PBE0": -0.88, "HISS": -0.68, "HSE06, relaxed": -0.33}, "formation_energy_eV": {"r²SCAN": 4.18, "HSE06": 3.83, "DD-PBE0": 3.54, "HISS": 3.73, "HSE06, relaxed": 3.78}, "of_which_the_images'_correction_in_r²SCAN_eV": 0.09, "to_add_for_a_free_energy_eV": {"note": "Those two gases can't be in equilibrium together. In H₂, water sets a far lower potential for O, which wasn't calculated."}}], "level_(+1/−1)_from_the_conduction_edge_eV": {"r²SCAN": 0.8, "HSE06": 0.62, "DD-PBE0": 0.33, "HISS": 0.29, "HSE06, relaxed": 0.58}, "that_level_with_the_lower_forms_one_hop_away_eV": {"r²SCAN": 0.88, "HSE06": 0.73, "DD-PBE0": 0.43, "HISS": 0.37, "HSE06, relaxed": 0.69}, "stable_charge_at_the_conduction_edge,_before_any_hop": {"r²SCAN": "+1", "HSE06": "+1", "DD-PBE0": "+1", "HISS": "+1", "HSE06, relaxed": "+1"}, "those_methods_agree_on_it": true, "notes": ["Adding this defect and undoing it lowered the cell by 0.10 eV in r²SCAN, so the search began again from the lower cell, in which the chosen O may have moved, and all values are counted from that.", "At charge 0, in r²SCAN, HSE06 and relaxed HSE06, the highest filled level lies over the conduction edge or within 0.6 eV of it, so in a larger cell the band may take its electrons.", "At charge −1, in r²SCAN and HSE06, the highest filled level lies over the conduction edge or within 0.3 eV of it, so in a larger cell the band may take its electrons."], "note_on_the_runs": "A run of rough relaxations has up to four, with the time of all and the steps of the longest.", "run_times": ["rough r²SCAN relaxations of a search, in our DFT code, 13 runs (156 atoms): 68 to 386 s each on 8 vCPUs (AMD EPYC).", "relaxations with a learned potential, and not DFT, 4 runs (156 atoms): 3 to 6 s each on one shared H100.", "rough r²SCAN relaxations of a search, in our DFT code, 80 runs (156 atoms): 61 to 2,110 s each on 4 vCPUs (AMD EPYC, Intel Xeon).", "r²SCAN relaxation and single point, in our DFT code, 5 runs (156 atoms): 166 to 619 s each on 8 vCPUs (AMD EPYC, Intel Xeon).", "single points in HSE06, DD-PBE0, HISS, with the search for lower states, in our DFT code (156 atoms): 791 s on 16 vCPUs (Intel Xeon).", "HSE06 relaxation and single point, in our DFT code (156 atoms): 509 s on 16 vCPUs (Intel Xeon).", "r²SCAN force constants by finite differences, in our DFT code, 3 runs (156 atoms): 137 to 170 s each on 8 vCPUs (AMD EPYC).", "single points in HSE06, DD-PBE0, HISS, with the search for lower states, in our DFT code, 3 runs (156 atoms): 36 to 164 s each on one H100.", "HSE06 relaxation and single point, in our DFT code, 3 runs (156 atoms): 22 to 62 s each on one H100.", "the molecule O₂ in each method, in our DFT code (2 atoms): 65 s on one H200.", "the molecule H₂ in each method, in our DFT code (2 atoms): 80 s on one H200.", "rough r²SCAN relaxations of a search, in our DFT code (156 atoms): 7 s on one H200.", "single points in r²SCAN, HSE06, DD-PBE0, HISS, with the search for lower states, in our DFT code (156 atoms): 110 s on one H100.", "single points in HSE06, with the search for lower states, in our DFT code (156 atoms): 34 s on one H100.", "r²SCAN relaxation and single point, in our DFT code (156 atoms): 11 s on one H200."]}